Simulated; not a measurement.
{"formula": "CaSnTe2", "space_group": "P4/mmm", "property": "effective masses", "method": {"name": "r²SCAN+rVV10 without spin–orbit coupling or phonons, as the bare bands' conductivity masses, averaged over each edge's carriers at 300 K", "program": "The DFT code and BoltzTraP2 26.3.1"}, "notes": ["A carrier's mass is the harmonic mean over directions.", "The distance to the next band is the least at one k-point, among the states within 0.1 eV of the edge.", "Spin–orbit coupling on its heavy atoms can change the masses markedly.", "The remaining notes are on the crystal's structure and ground state.", "The ground state's two gaps alone don't show whether spin–orbit coupling has inverted the bands.", "With spin–orbit coupling a gap in r²SCAN+rVV10 is usually too narrow, unless the bands are inverted, so it needn't be nearer the real one than the gap without."], "caution": "Some of these results are doubtful; see the notes after them.", "structure": {"cell": {"a": 4.489, "c": 6.36}, "sites": [["Ca", "1a", 0, 0, 0], ["Sn", "1d", 0.5, 0.5, 0.5], ["Te", "1b", 0, 0, 0.5], ["Te", "1c", 0.5, 0.5, 0]], "relaxed_in": "r²SCAN+rVV10", "starting_structure": "a calculated one from the Alexandria database"}, "values": {"electron_mass_mₑ": 0.16, "electron_masses_by_direction_mₑ": {"in the ab plane": 0.15, "along c": 0.19}, "electron_density_of_states_mass_mₑ": 0.44, "effective_density_of_conduction_states_at_300_K_per_cm3": 7.4e+18, "conduction_bottom_at": "R", "distance_to_the_next_conduction_band_eV": 0.0, "hole_mass_mₑ": 0.058, "hole_masses_by_direction_mₑ": {"in the ab plane": 0.053, "along c": 0.071}, "hole_density_of_states_mass_mₑ": 0.087, "effective_density_of_valence_states_at_300_K_per_cm3": 6.4e+17, "valence_top_at": "R", "distance_to_the_next_valence_band_eV": 1.69}, "ground_state": {"method": "r²SCAN+rVV10", "program": "dft", "energy_above_hull_meV_per_atom": 11, "magnetic_order": "none"}, "notes_on_the_results": {"notes": ["Spin–orbit coupling may invert these bands, which would make these masses false.", "The remaining notes are on the crystal's structure and ground state.", "In r²SCAN+rVV10, a gap as narrow as this crystal's is often half the real one, or less."], "on_the_method": {"known_error": "Spin–orbit coupling takes much of this crystal's gap, so these masses can be far off, which our tests don't cover."}}, "run_times": {"this_property": ["r²SCAN+rVV10 single point with band energies, 5 runs (4 atoms, 245 k-points): from 7 s (bands at 1 k-point) to 12 s (bands at 255 k-points) on 4 vCPUs (AMD EPYC), summing to 48 s.", "r²SCAN+rVV10 single point with band energies, 2 runs (4 atoms, 245 k-points, bands at 320 k-points): 5 to 6 s each on 16 vCPUs (AMD EPYC).", "BoltzTraP2, band interpolation and Boltzmann transport (4 atoms, 4 bands, 703 irreducible k-points): 26 s on 4 vCPUs (Intel Xeon).", "Together these used 7.9 vCPU-minutes."]}}